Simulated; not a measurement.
{"material": "amorphous SiO₂/largely crystalline HfO₂ with an oxide layer of 75% Nb and 25% Li", "family": "dipole layers between amorphous silica and largely crystalline hafnia", "design": {"dopant": "Li", "codopant": "Nb", "share": 75}, "added_cations_1e14_per_cm2": {"Li": 1.81, "Nb": 5.44}, "method": "Learned potentials made this structure. NEP89 quenched the two films, and PET-MAD relaxed them, and then, with every mass set to 25 u, melted the middle of the stack at 5000 K, held it at 3200 K for 4.5 ps, cooled it to 1400 K in 9 ps and then to 100 K, and relaxed it. r²SCAN at 500 eV (PAW, Γ point, dipole correction) then relaxed it for up to 12 steps, towards 0.12 eV/Å. Atoms tagged 0 stayed where the potentials put them, and those tagged 2 moved as one body. The undoped stacks' and crystalline oxides' values were calculated beforehand in the DFT code, with the same PAW files. A threshold shift is the vacuum step of a blank, which is the same stack with a layer of HfO₂, less this stack's.", "check_against_measurements": "This method missed its check: for six elements, differences between mean shifts were 0.32 V off, where 0.25 was allowed and predicting no change gives 0.44. That supports a large change's direction, and not its size. The other quantities are unchecked. No measured shift was compared for Li. No measured shift was compared for Nb.", "limits": "There is no silicon channel, gate metal or fixed charge, and the layer was put at the interface by hand. The potentials have no explicit long-range electrostatics. PET-MAD's energies favour large dipoles more than r²SCAN's do, so it probably exaggerates differences between layers. The slab's free faces can set its gap. The melt's height is fixed by an assumed volume for each oxide, which the added thickness mostly repeats.", "note": "This is one small glass. Its step scatters from glass to glass by 0.6 to 1.2 V, depending on the layer, so only the mean of many is a prediction. A state's shares are as the DFT code divides it among the atoms, and another division would give other shares.", "zero_of_the_shifts": "The blank only adds HfO₂ to HfO₂, which should shift nothing, yet its vacuum step lies 0.26 ± 0.05 V from that of the stack with no layer, for an unknown cause. So the zero of these shifts is unsure by about that much, and those from the blank were mostly more negative than the measured ones.", "threshold_shift_of_all_cells_V": {"mean": -0.38, "standard_error": 0.066, "cells": 128, "mean_from_the_stack_with_no_layer": -0.116}, "r2SCAN": {"vacuum_step_hafnia_less_silica_eV": -0.684, "slab_gap_eV": 3.608, "highest_filled_state_shares": {"Si": 0.01, "O": 0.94, "Hf": 0.04, "Nb": 0.0, "Li": 0.0}, "lowest_empty_state_shares": {"Si": 0.02, "O": 0.3, "Hf": 0.01, "Nb": 0.66, "Li": 0.01}, "threshold_shift_V": -0.856, "largest_force_left_eV_per_angstrom": 0.096, "dopants": {"Li": {"effective_coordination_number": 3.27, "oxygen_bond_angstrom": 1.97, "share_of_its_oxygens_on_Si": 0.43, "share_of_its_oxygens_on_Hf": 0.29}, "Nb": {"effective_coordination_number": 4.36, "oxygen_bond_angstrom": 1.907, "share_of_its_oxygens_on_Si": 0.68, "share_of_its_oxygens_on_Hf": 0.25}}, "Si_O_Si_bridges": 36, "oxygens_on_one_Si": 23, "O_O_bonds": 0}, "structure_from_the_learned_potentials": {"cell_angstrom": [10.5, 10.5, 30.0], "elements": "Si O Si O O O O Si Si Si O Si Si O O O O O Si O O O Si Si O O Si O O Si Si O Si O O O O O Si O O Si O O O O O Si Si O O O O Si Si O O O O O O Si Si O O O O Si O Si O O O Hf Hf O Hf Hf O Hf Hf O O O O O O O O O Hf Hf Hf O O O O O O O Hf Hf Hf Hf O O O O Hf O O O Hf O O Hf O O O O O Hf O O O O O Hf O O O O Hf O Hf Hf Hf Hf O O O O O Hf Nb O O Li O Li Nb O Nb Nb O O O O Nb O O O O O Nb O O O", "tags": "111110010000110110011101010101100001001110000101001011000001110010111011222111211211211111222111121211121212111112122212112122121112111112111221111111111111111111111111", "positions_angstrom": [[6.578, 6.649, 10.1], [0.977, 10.462, 13.024], [0.591, 4.021, 10.802], [8.642, 2.754, 15.471], [7.246, 0.268, 10.146], [4.228, 0.771, 6.322], [3.615, 0.023, 8.677], [0.125, 6.835, 10.424], [8.544, 1.323, 6.438], [1.654, 8.799, 6.943], [7.317, 7.693, 6.42], [6.32, 3.353, 6.475], [7.914, 4.063, 11.412], [7.097, 2.848, 10.563], [10.498, 6.438, 8.864], [7.064, 5.363, 10.985], [9.454, 3.842, 10.911], [3.289, 8.769, 6.774], [4.272, 9.977, 7.292], [6.967, 7.985, 10.933], [2.698, 3.037, 15.781], [1.807, 5.712, 14.06], [1.027, 1.058, 6.154], [5.732, 2.869, 9.491], [3.034, 5.487, 8.34], [5.108, 1.646, 10.352], [7.544, 6.204, 7.062], [9.186, 6.896, 11.107], [8.376, 9.32, 8.303], [1.625, 7.924, 17.292], [6.465, 1.2, 11.205], [3.107, 3.1, 7.449], [0.102, 6.146, 7.284], [7.594, 2.522, 5.89], [7.888, 10.376, 6.023], [5.57, 0.715, 15.789], [9.104, 5.886, 6.755], [1.35, 9.315, 8.484], [3.964, 3.93, 15.358], [9.84, 0.384, 10.103], [0.824, 5.602, 11.166], [2.081, 4.222, 7.984], [1.308, 1.248, 7.759], [0.946, 4.78, 6.976], [2.177, 1.953, 5.376], [1.462, 3.417, 12.028], [8.712, 1.345, 8.083], [1.604, 9.657, 14.31], [7.343, 9.203, 7.023], [6.665, 4.953, 6.482], [3.555, 0.565, 17.608], [1.139, 9.95, 5.896], [2.741, 0.188, 14.88], [4.014, 5.532, 9.646], [8.544, 0.18, 9.207], [5.803, 9.532, 7.414], [6.145, 2.661, 7.953], [0.892, 7.412, 6.634], [7.179, 6.339, 8.641], [6.598, 0.997, 12.717], [1.258, 3.715, 9.342], [7.971, 6.744, 14.815], [2.012, 0.276, 8.871], [4.918, 3.121, 5.638], [3.255, 5.386, 11.02], [10.025, 1.533, 5.794], [1.791, 0.489, 10.441], [8.278, 7.978, 11.91], [4.965, 4.232, 9.549], [3.613, 2.255, 6.149], [4.993, 6.8, 9.771], [4.924, 8.543, 15.09], [2.119, 9.553, 22.775], [9.125, 7.881, 23.906], [0.386, 5.445, 22.297], [5.658, 6.822, 18.339], [9.149, 2.547, 21.657], [9.152, 2.69, 17.641], [9.135, 4.455, 22.803], [3.999, 5.356, 18.496], [5.651, 7.822, 20.136], [7.376, 6.636, 24.034], [7.444, 4.082, 17.071], [7.347, 0.967, 21.456], [5.624, 1.489, 23.48], [0.653, 9.128, 17.774], [2.879, 8.373, 16.414], [7.373, 6.24, 20.378], [3.946, 3.359, 17.887], [7.432, 1.53, 17.815], [3.866, 0.154, 23.313], [7.368, 0.153, 23.324], [5.623, 7.89, 23.899], [3.974, 8.794, 20.631], [3.876, 3.54, 21.255], [9.034, 6.9, 18.418], [2.021, 1.919, 19.594], [3.878, 9.076, 24.616], [8.927, 9.766, 18.546], [9.126, 1.485, 23.496], [0.364, 0.318, 19.399], [1.953, 2.791, 17.654], [3.993, 0.206, 19.59], [3.886, 5.448, 22.296], [2.395, 8.339, 13.793], [2.125, 1.489, 23.478], [0.367, 6.306, 20.341], [2.114, 6.982, 22.099], [7.387, 5.611, 18.444], [3.875, 1.019, 21.483], [9.165, 1.69, 19.689], [7.41, 8.87, 20.502], [2.108, 2.555, 21.615], [5.636, 4.462, 22.793], [2.049, 4.617, 18.699], [0.365, 0.151, 23.323], [5.616, 6.982, 22.093], [3.876, 6.634, 24.036], [9.095, 4.338, 18.911], [0.371, 9.071, 24.624], [6.639, 5.889, 15.146], [7.338, 0.304, 19.485], [7.365, 9.074, 24.624], [0.272, 3.917, 17.041], [2.135, 4.459, 22.794], [0.376, 6.63, 24.043], [7.387, 3.514, 21.289], [7.391, 5.446, 22.296], [0.37, 3.572, 21.251], [0.303, 1.415, 17.624], [2.16, 9.936, 19.621], [5.625, 9.554, 22.764], [5.856, 2.781, 17.703], [0.17, 8.951, 20.526], [0.235, 5.497, 18.418], [9.085, 7.818, 20.209], [5.62, 2.575, 21.67], [2.122, 7.885, 23.904], [3.85, 5.5, 16.015], [8.551, 0.092, 15.822], [0.392, 0.993, 21.47], [9.129, 6.978, 22.098], [9.119, 9.549, 22.778], [2.045, 8.066, 20.393], [3.681, 7.191, 14.71], [8.986, 5.432, 14.86], [2.362, 7.217, 18.598], [0.398, 5.326, 15.363], [5.827, 4.371, 18.971], [7.074, 0.621, 14.515], [9.408, 9.289, 16.574], [5.652, 9.683, 18.951], [4.149, 10.185, 16.026], [2.662, 4.834, 12.741], [7.655, 3.83, 12.984], [8.37, 7.821, 15.947], [9.171, 9.305, 12.001], [0.921, 8.189, 10.837], [7.496, 4.037, 14.916], [0.726, 6.673, 16.768], [5.528, 3.42, 15.628], [4.221, 6.355, 13.242], [3.997, 6.125, 20.347], [0.361, 9.256, 15.246], [0.421, 9.933, 11.349], [7.903, 7.477, 13.383], [3.9, 3.841, 13.705], [5.586, 1.715, 19.61]]}, "structure_after_r2SCAN": {"cell_angstrom": [10.5, 10.5, 30.0], "elements": "Si O Si O O O O Si Si Si O Si Si O O O O O Si O O O Si Si O O Si O O Si Si O Si O O O O O Si O O Si O O O O O Si Si O O O O Si Si O O O O O O Si Si O O O O Si O Si O O O Hf Hf O Hf Hf O Hf Hf O O O O O O O O O Hf Hf Hf O O O O O O O Hf Hf Hf Hf O O O O Hf O O O Hf O O Hf O O O O O Hf O O O O O Hf O O O O Hf O Hf Hf Hf Hf O O O O O Hf Nb O O Li O Li Nb O Nb Nb O O O O Nb O O O O O Nb O O O", "tags": "111110010000110110011101010101100001001110000101001011000001110010111011222111211211211111222111121211121212111112122212112122121112111112111221111111111111111111111111", "positions_angstrom": [[6.571, 6.618, 10.107], [0.991, 10.354, 13.046], [0.594, 3.993, 10.794], [8.698, 2.663, 15.449], [7.204, 0.253, 10.08], [4.228, 0.771, 6.322], [3.615, 0.023, 8.677], [0.122, 6.81, 10.427], [8.544, 1.323, 6.438], [1.654, 8.799, 6.943], [7.317, 7.693, 6.42], [6.32, 3.353, 6.475], [7.922, 4.025, 11.398], [7.098, 2.822, 10.536], [10.498, 6.438, 8.864], [7.066, 5.323, 10.975], [9.455, 3.8, 10.887], [3.289, 8.769, 6.774], [4.272, 9.977, 7.292], [6.953, 7.95, 10.951], [2.818, 2.897, 15.797], [1.861, 5.555, 14.044], [1.027, 1.058, 6.154], [5.724, 2.862, 9.489], [3.034, 5.487, 8.34], [5.09, 1.65, 10.355], [7.544, 6.204, 7.062], [9.174, 6.871, 11.086], [8.376, 9.32, 8.303], [1.733, 7.833, 17.221], [6.466, 1.182, 11.168], [3.107, 3.1, 7.449], [0.102, 6.146, 7.284], [7.594, 2.522, 5.89], [7.888, 10.376, 6.023], [5.678, 0.492, 15.382], [9.104, 5.886, 6.755], [1.35, 9.315, 8.484], [4.064, 3.804, 15.347], [9.816, 0.383, 10.128], [0.802, 5.57, 11.165], [2.081, 4.222, 7.984], [1.308, 1.248, 7.759], [0.946, 4.78, 6.976], [2.177, 1.953, 5.376], [1.455, 3.347, 11.999], [8.712, 1.345, 8.083], [1.663, 9.504, 14.29], [7.343, 9.203, 7.023], [6.665, 4.953, 6.482], [3.95, 0.532, 17.524], [1.139, 9.95, 5.896], [2.782, 0.048, 14.868], [4.003, 5.509, 9.656], [8.544, 0.18, 9.207], [5.803, 9.532, 7.414], [6.145, 2.661, 7.953], [0.892, 7.412, 6.634], [7.179, 6.339, 8.641], [6.673, 0.959, 12.664], [1.259, 3.702, 9.327], [7.966, 6.663, 14.803], [2.012, 0.276, 8.871], [4.918, 3.121, 5.638], [3.218, 5.294, 11.001], [10.025, 1.533, 5.794], [1.78, 0.474, 10.442], [8.275, 7.942, 11.908], [4.973, 4.228, 9.525], [3.613, 2.255, 6.149], [4.982, 6.773, 9.8], [5.03, 8.372, 15.003], [2.263, 9.498, 22.74], [9.269, 7.826, 23.87], [0.53, 5.39, 22.262], [5.767, 6.809, 18.322], [9.288, 2.495, 21.628], [9.256, 2.608, 17.602], [9.278, 4.4, 22.767], [4.085, 5.34, 18.477], [5.809, 7.806, 20.125], [7.52, 6.581, 23.998], [7.522, 4.038, 17.05], [7.498, 0.928, 21.433], [5.767, 1.434, 23.444], [0.756, 9.028, 17.72], [2.976, 8.263, 16.322], [7.517, 6.203, 20.334], [4.047, 3.354, 17.901], [7.511, 1.464, 17.771], [4.01, 0.098, 23.277], [7.511, 0.098, 23.288], [5.766, 7.834, 23.863], [4.114, 8.766, 20.62], [4.019, 3.498, 21.22], [9.156, 6.866, 18.371], [2.225, 1.823, 19.551], [4.021, 9.02, 24.58], [9.066, 9.695, 18.545], [9.27, 1.43, 23.46], [0.531, 0.242, 19.374], [2.054, 2.765, 17.644], [4.128, 0.165, 19.549], [4.03, 5.393, 22.26], [2.461, 8.209, 13.724], [2.268, 1.434, 23.442], [0.493, 6.24, 20.295], [2.258, 6.927, 22.063], [7.487, 5.591, 18.396], [4.008, 0.97, 21.453], [9.29, 1.633, 19.65], [7.577, 8.828, 20.511], [2.262, 2.498, 21.595], [5.78, 4.407, 22.757], [2.133, 4.572, 18.677], [0.508, 0.096, 23.287], [5.76, 6.926, 22.058], [4.019, 6.579, 24.001], [9.18, 4.28, 18.866], [0.515, 9.016, 24.588], [6.642, 5.782, 15.1], [7.493, 0.264, 19.47], [7.509, 9.019, 24.589], [0.357, 3.855, 16.998], [2.279, 4.404, 22.759], [0.52, 6.575, 24.007], [7.532, 3.471, 21.259], [7.534, 5.39, 22.26], [0.518, 3.508, 21.214], [0.44, 1.371, 17.63], [2.329, 9.83, 19.452], [5.768, 9.499, 22.728], [5.944, 2.761, 17.766], [0.351, 8.884, 20.492], [0.312, 5.428, 18.384], [9.242, 7.772, 20.18], [5.764, 2.529, 21.654], [2.265, 7.83, 23.869], [3.93, 5.378, 15.966], [8.741, -0.01, 15.855], [0.548, 0.929, 21.423], [9.272, 6.923, 22.062], [9.263, 9.494, 22.743], [2.23, 7.985, 20.333], [3.761, 7.067, 14.644], [9.001, 5.365, 14.852], [2.509, 7.148, 18.518], [0.434, 5.237, 15.337], [5.94, 4.374, 18.977], [7.307, 0.519, 14.393], [9.5, 9.124, 16.586], [5.818, 9.641, 18.985], [4.295, 10.068, 15.899], [2.725, 4.681, 12.743], [7.683, 3.763, 12.966], [8.329, 7.73, 15.955], [9.158, 9.275, 11.995], [0.909, 8.174, 10.823], [7.544, 3.944, 14.904], [0.816, 6.586, 16.726], [5.614, 3.27, 15.634], [4.258, 6.184, 13.182], [4.064, 6.114, 20.319], [0.43, 9.038, 15.218], [0.415, 9.907, 11.356], [7.926, 7.403, 13.373], [3.974, 3.684, 13.695], [5.731, 1.693, 19.621]]}, "run_times": ["melt and quench of 2 cells with the learned potential PET-MAD, 64 runs (168 atoms): 2,368 to 6,025 s each on 4 vCPUs (AMD EPYC, Intel Xeon).", "r²SCAN relaxation, 128 runs (168 atoms): 86 to 1,017 s each on 16 vCPUs (AMD EPYC, Intel Xeon).", "HSE06 single point, 4 runs (168 atoms): 381 to 480 s each on 16 vCPUs (AMD EPYC)."]}